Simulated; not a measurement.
{"formula": "SrCoZnGa2", "space_group": "P4/mmm", "property": "relaxed structure and formation energy", "method": {"name": "r²SCAN", "program": "dft", "known_error": "On magnetic metals in our tests, it missed measured formation enthalpies by 0.08 eV per atom and volumes by 2% on average. Its competing phases and elements may have used any of our builds. Put on one zero, their energies agreed within 0.13 meV per atom in nine of ten, but about one magnetic run in fifty ended in another state."}, "notes": ["A learned potential took the relaxation's first steps, and DFT finished it. No distortion of lower symmetry was looked for, except any that an order of spins or orbitals brings, so the crystal may be unstable against one.", "The hull is built from a list of measured and predicted phases of these elements, in the same method. Most of those were relaxed by a learned potential and then loosely by DFT, which in a few left the potential's cell as it was.", "In our tests the cohesive energies of 22 transition metals missed by 0.4 eV per atom on average, and a compound carries its elements' errors in proportion.", "The states at the Fermi level are averaged over about 0.1 eV.", "Our list of phases has no other structure of this formula, so none was compared.", "r²SCAN puts the magnetic metals Cr, Fe and Co too low in energy beside many of their compounds, so one that has been made can seem unstable, most of all where that element is among its competing phases. In our tests, the formation energies of CoSb, Co₂P, Zr₂Co, HfCo₂, FeGe, FeSi and Cr₃Si lay about 0.1 to 0.2 eV per atom above measured ones, but those of Pt's alloys with Cr or Fe (CrPt₃, FePt, FePt₃ and Fe₃Pt) lay about as far below.", "r²SCAN can give a metal moments that are too large, or that the real one lacks, and can choose the wrong order."], "values": {"formation_energy_eV_per_atom": -0.286, "energy_above_hull_meV_per_atom": 106, "cohesive_energy_eV_per_atom": 3.02, "band_gap_eV": 0.0, "states_at_fermi_level_per_eV_per_atom": 0.25, "unenhanced_sommerfeld_coefficient_mJ_per_K2_per_mol_of_atoms": 0.58, "density_g_per_cm3": 5.92, "volume_Å3_per_atom": 19.7, "magnetic_order": "ferromagnetic", "kind_of_order_is_decided_in_this_method": true, "net_moment_μB_per_formula_unit": 1.06, "dimensions_of_bonding": 3, "is_polar": false, "nearest_neighbours_Å": {"Co–Ga": 2.29, "Co–Zn": 2.35, "Sr–Zn": 3.24}, "neighbours": {"Sr": "4 Zn at 3.24 Å and 8 Ga at 3.28 Å [cuboctahedron]", "Co": "4 Ga at 2.29 Å and 2 Zn at 2.35 Å", "Zn": "2 Co at 2.35 Å (180° apart) and 4 Sr at 3.24 Å", "Ga": "2 Co at 2.29 Å (180° apart), 4 Ga at 3.24 Å, 4 Sr at 3.28 Å and 4 Zn at 3.28 Å"}, "lowest_mixture_of_other_formulas": [{"formula": "SrGa2", "space_group": "P6/mmm", "share_of_atoms": 0.553, "formation_energy_eV_per_atom": -0.602, "structure_is_from": "the Materials Project"}, {"formula": "Sr4Zn51", "space_group": "R-3", "share_of_atoms": 0.216, "formation_energy_eV_per_atom": -0.219, "structure_is_from": "the Materials Project"}, {"formula": "Co", "share_of_atoms": 0.169}, {"formula": "CoGa", "space_group": "Pm-3m", "share_of_atoms": 0.063, "formation_energy_eV_per_atom": -0.189, "structure_is_from": "the Materials Project"}], "energy_above_that_mixture_meV_per_atom": 106}, "structure": {"cell": {"a": 4.58, "c": 4.697}, "sites": [["Sr", "1a", 0, 0, 0], ["Co", "1d", 0.5, 0.5, 0.5], ["Zn", "1c", 0.5, 0.5, 0], ["Ga", "2e", 0, 0.5, 0.5]], "relaxed_in": "r²SCAN", "before_relaxation": {"source": "a calculated one from the Alexandria database", "space_group": "P4/mmm", "cell": {"a": 4.618, "c": 4.745}, "sites": [["Sr", "1a", 0, 0, 0], ["Co", "1d", 0.5, 0.5, 0.5], ["Zn", "1c", 0.5, 0.5, 0], ["Ga", "2e", 0, 0.5, 0.5]]}}, "notes_on_the_results": {"notes": ["The formation energy is relative to fcc Sr (ferromagnetic in r²SCAN, unlike the real metal; the moments lower that metal by about 8 meV per Sr atom), ferromagnetic fcc Co (lower in r²SCAN than its usual form), hcp Zn and α-Ga.", "Its electrons could fill whole bands, but these overlap the next by at least 1.33 eV."]}, "run_times": {"relaxation_and_ground_state": ["The learned potential PET-OMat, first guess at the structure, which DFT may not use (5 atoms): 8 s on 4 vCPUs (AMD EPYC).", "r²SCAN single point, 14 runs: from 6 s (5 atoms, 320 k-points, light settings) to 45 s (10 atoms, 432 k-points, spin-polarised) on 4 vCPUs, summing to 4.7 min.", "r²SCAN single point, 2 runs (20 atoms, spin-polarised): 12 s (98 k-points, light settings) and 22 s (256 k-points) on 16 vCPUs (AMD EPYC).", "r²SCAN relaxation (5 atoms, 360 k-points, spin-polarised, 5 steps): 16 s on 4 vCPUs (AMD EPYC).", "r²SCAN relaxation (20 atoms, 98 k-points, spin-polarised, 5 steps): 27 s on 16 vCPUs (AMD EPYC).", "r²SCAN single point with band energies (5 atoms, 1,024 k-points, bands at 209 k-points, spin-polarised): 9 s on 16 vCPUs (AMD EPYC).", "Together these used 39 vCPU-minutes."]}}